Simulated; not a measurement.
{"material": "amorphous Hf₉₄Y₆ oxide", "family": "amorphous high-κ oxides", "design": {"base": "Hf", "second": "Y", "second_percent": 6, "third": null, "third_percent": 0, "fourth": null, "fourth_percent": 0, "nitrogen": 0}, "nominal_atomic_percent": {"Hf": 31.65, "O": 66.33, "Y": 2.02}, "method": "The learned potential PET-MAD-S 1.6 cooled 6 melts of about 101 atoms (starting temperature 4400 to 4500 K) at 96 to 300 K/ps, with its pressure corrected to DFT's, to 45% of their starting temperature, and then to 300 K in a few ps. r²SCAN+rVV10 then relaxed each glass's atoms and volume at 0 K. Springs kept the hot anions from pairing. So fast a quench leaves more disorder than a real glass has, and the composition may really crystallise or unmix. VASP then calculated the cells in r²SCAN+rVV10 at one k-point, without spin. A cell counts as relaxed if no force is over 0.15 eV/Å. A learned potential proposes how the ions follow a strain or a field, and directions in which it slides are pinned. That can leave one cell's modulus a fifth too high. The moduli are Voigt's averages, an upper bound. Neighbours are counted within 1.32 times the cation's usual distance to its three nearest anions, and their means are over the cations. The mean bond length averages each kind of bond's median. The formation energy is from the elements' crystals and molecules, whose runs had their own cutoff and k-meshes, with no correction. The electrons' responses are plain r²SCAN's. The spectrum is of independent electrons on a finer mesh, with the empty bands raised by HSE06's shift. Tauc's line is fitted where α is 30,000 to 200,000 per cm, and no gap is given where it ends well below the cells' lowest transitions. The index is at 633 nm, from ε∞ in a finite field, with that spectrum's dispersion.", "check_against_measurements": {"summary": "Against measurements on dense films and bulk glasses of oxides and oxynitrides, this method's mean error, and its root-mean-square error in a change, were: density 1% low and 5% (45 cases); Young's modulus 18% low and 21% (29 cases); index 1% high and 3% (34 cases); dielectric constant κ 3% low and 37% (76 cases); Tauc gap 13% low and 23% (31 cases, and 1 with no value). Over amorphous materials of all sorts, they were 1% high and 2% for 50 bond lengths, and 1% high and 13% for 53 coordination numbers. No formation energy or thermal conductivity was compared.", "properties": {"density": {"bar": "met", "least_change_taken_as_resolved": "12%"}, "Young's modulus": {"bar": "missed, with an error in a change of 21% (23% among films), against a bar of 11% and 64% for predicting no change", "least_change_taken_as_resolved": "26%"}, "refractive index": {"bar": "missed, with an error in a change of 4.1% among films, against a bar of 3.5% and 19% for predicting no change", "least_change_taken_as_resolved": "7%"}, "dielectric constant κ": {"bar": "missed, with an error in a change of 37% (45% among films), against a bar of 15% and 90% for predicting no change", "least_change_taken_as_resolved": "57%"}, "Tauc gap": {"bar": "missed, with an error in a change of 23%, against a bar of 9% and 39% for predicting no change", "least_change_taken_as_resolved": "26%"}, "mean bond length": {"bar": "missed, with an error in a change of 2.7% among films, against a bar of 2% and 22% for predicting no change", "least_change_taken_as_resolved": "4%"}, "mean coordination number": {"bar": "missed, with an error in a change of 13% (15% among films), against a bar of 10% and 69% for predicting no change", "least_change_taken_as_resolved": "17%"}}}, "density_g_per_cm3": {"mean": 9.233, "standard_error": 0.055, "cells": 6}, "youngs_modulus_gpa": {"mean": 140.89, "standard_error": 7.016, "cells": 6}, "refractive_index": {"mean": 2.078, "standard_error": 0.005, "cells": 4}, "static_dielectric_constant": {"mean": 18.192, "standard_error": 0.239, "cells": 4}, "tauc_gap_ev": {"mean": 5.51, "standard_error": 0.035, "cells": 4}, "mean_coordination": {"mean": 6.426, "standard_error": 0.043, "cells": 6}, "mean_bond_length_angstrom": {"mean": 2.115, "standard_error": 0.002, "cells": 6}, "formation_energy_ev_per_atom": {"mean": -3.736, "standard_error": 0.007, "cells": 6}, "reuss_lower_bound_on_youngs_modulus_gpa": 122.096, "neighbours": {"Hf": {"O": {"number": 6.391, "median_distance_angstrom": 2.1}}, "O": {"Hf": {"number": 3.052, "median_distance_angstrom": 2.1}, "Y": {"number": 0.209, "median_distance_angstrom": 2.328}}, "Y": {"O": {"number": 7.0, "median_distance_angstrom": 2.328}}}, "spectrum": {"note": "Near and below the gap it includes the defect states that so fast a quench leaves.", "photon_energy_ev": [4.5, 5.0, 5.5, 6.0, 6.5, 7.0, 7.5, 8.0, 8.5], "epsilon_2": [0.0, 0.0, 0.034, 0.341, 1.204, 2.745, 4.277, 5.245, 5.524]}, "notes_on_the_results": {"remarks": ["3 of the 6 melts showed Bragg peaks at first, and ended amorphous only when cooled again, faster.", "HSE06's highest filled and lowest empty levels at Γ, which may be a defect's, lie 5.60, 5.13, 5.21, 5.38 eV apart in the cells. It puts the six levels on each side of the gap 1.10 eV further apart, on average, than r²SCAN does.", "Tauc's line is fitted to the cells' mean r²SCAN spectrum of independent electrons, raised by that much, where α is 30,000 to 200,000 cm⁻¹. α first reaches 10,000 cm⁻¹ at 5.70 eV and 100,000 cm⁻¹ at 6.35 eV.", "The cells' own indices are 2.074, 2.084, 2.089, 2.066, and those cells' mean density is 9.178 g/cm³."]}, "run_times": ["melt and quench on the learned potential PET-MAD-S 1.6 (with VASP's single points, to correct its pressure), 6 runs (101 atoms): 7,618 to 12,310 s each on 4 vCPUs (AMD EPYC).", "r²SCAN+rVV10 relaxation in VASP, 6 runs (101 atoms): 448 to 2,681 s each on 16 vCPUs (AMD EPYC).", "r²SCAN response to a field in VASP, 4 runs (101 atoms): 1,623 to 1,997 s each on 16 vCPUs (AMD EPYC).", "r²SCAN+rVV10 force constants in VASP, 4 runs (101 atoms): 537 to 1,081 s each on 16 vCPUs (AMD EPYC, Intel Xeon).", "r²SCAN+rVV10 elastic constants in VASP, 6 runs (101 atoms): 908 to 1,448 s each on 16 vCPUs (AMD EPYC, Intel Xeon).", "HSE06 levels in VASP, 4 runs (101 atoms): 305 to 379 s each on 16 vCPUs (AMD EPYC).", "r²SCAN optical spectrum in VASP, 4 runs (101 atoms): 594 to 1,017 s each on 16 vCPUs (AMD EPYC)."]}